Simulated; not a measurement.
{"formula": "ScVRh4Ga2", "space_group": "P4/mmm", "property": "plasma frequency and Fermi velocity", "method": {"name": "r²SCAN", "program": "The DFT code and BoltzTraP2 26.3.1", "known_error": "In our tests on 28 metals, its plasma frequencies missed the measured ones by 13% in the median and were mostly too high, most of all in the magnets Fe and FeSn, at 1.7 and 2.6 times the measured."}, "notes": ["BoltzTraP2 interpolated the bands from 2783 irreducible k-points. The sums over the Fermi surface are at 300 K, without spin–orbit coupling. The plasma frequency is Drude's, unscreened. All electrons are taken to have one mean free path λ, which isn't calculated. Correlations that make electrons heavier are left out.", "These are the figures of the magnetic order that is given, and can change much with that order.", "The remaining notes are on the crystal's structure and ground state.", "r²SCAN can give a metal moments that are too large, or that the real one lacks, and can choose the wrong order."], "caution": "The crystal's structure or ground state is in some doubt; see the notes after the results.", "structure": {"cell": {"a": 4.314, "c": 6.12}, "sites": [["Sc", "1a", 0, 0, 0], ["V", "1d", 0.5, 0.5, 0.5], ["Rh", "4i", 0, 0.5, 0.2582], ["Ga", "1b", 0, 0, 0.5], ["Ga", "1c", 0.5, 0.5, 0]], "relaxed_in": "r²SCAN", "starting_structure": "a calculated one from the Open Quantum Materials Database"}, "values": {"plasma_frequency_eV": 2.96, "rms_fermi_velocity_1e5_m_per_s": 3.08, "resistivity_times_mean_free_path_1e-16_ohm_m2": 21.6, "lowest_plasma_frequency_eV": 2.86, "highest_plasma_frequency_eV": 3.15, "resistivity_times_mean_free_path_along_best_axis_1e-16_ohm_m2": 21.6, "resistivity_times_mean_free_path_along_worst_axis_1e-16_ohm_m2": 21.7, "spin_polarisation_of_current_percent": 19}, "ground_state": {"method": "r²SCAN", "program": "dft", "energy_above_hull_meV_per_atom": 20, "magnetic_order": "ferromagnetic", "kind_of_order_is_decided_in_this_method": false}, "notes_on_the_results": {"notes": ["The plasma frequency is 2.86 eV in the ab plane and 3.15 along c, with a root mean square of 2.96.", "The resistivity times λ is 21.6 × 10⁻¹⁶ Ω m² in the ab plane and 21.7 along c, with a harmonic mean of 21.6.", "The mean plasma frequency is 2.28 eV for the majority spin and 1.89 eV for the minority spin, which add in squares. In these sums the two spins have 0.44 and 0.06 states per eV and atom, with root-mean-square velocities of 2.54 and 5.54 × 10⁵ m/s. With one relaxation time, the current's spin polarisation is 19%, in favour of the majority spin.", "The remaining notes are on the crystal's structure and ground state.", "Started from a learned potential's guess instead, DFT relaxes the crystal into another form, with space group P4/mmm and 14.26 Å³ per atom, which is 6 meV per atom lower, and which the energy above the hull doesn't count."]}, "run_times": {"this_property": ["r²SCAN single point with band energies, 13 runs (8 atoms, 864 k-points, spin-polarised): from 12 s (bands at 75 k-points) to 29 s (bands at 695 k-points) on 16 vCPUs (AMD EPYC), summing to 5.0 min.", "BoltzTraP2, band interpolation and Boltzmann transport, 5 runs (8 atoms): from 8 s (12 bands, 75 irreducible k-points) to 59 s (13 bands, 2,783 irreducible k-points) on 4 vCPUs (Intel Xeon), summing to 1.8 min.", "Together these used 86 vCPU-minutes."]}}